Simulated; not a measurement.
{"formula": "CsK2PaF8", "space_group": "I-4m2", "property": "refractive index and optical absorption", "method": {"name": "r²SCAN by independent particles, moved to HSE06's gap, without excitons, local fields, phonons or spin–orbit coupling", "program": "dft", "known_error": "In our tests on 54 crystals with direct gaps over 1.2 eV, it missed the refractive index measured below the gap by 3% on average, while Abbe numbers were about a quarter too high, and absorption near the edge was often only half the measured."}, "notes": ["If p, d or f levels of Pa form a band edge, spin–orbit coupling mixes them, which can brighten a weak or forbidden transition, though not one that parity forbids. r²SCAN misplaces the f levels of Pa, so the transitions from or to them are unreliable.", "The onsets share the error of HSE06's gap. In our three tests on gaps that end in an empty f level, HSE06 without spin–orbit coupling lay 0 to 1.1 eV above the measured optical gap.", "Coordinates of k are in the reciprocal axes of the conventional cell.", "The remaining notes are on the crystal's structure and ground state.", "Few compounds of Pa have been made, so a missing competing phase is likelier than usual.", "Where empty 5f levels set the gap, that in r²SCAN can be far narrower than a hybrid functional's, and we haven't tested it against measurement.", "With spin–orbit coupling a gap in r²SCAN is usually too narrow, so it needn't be nearer the real one than the gap without."], "caution": "Some of these results are doubtful; see the notes after them.", "structure": {"cell": {"a": 6.012, "c": 12.647}, "sites": [["Cs", "2a", 0, 0, 0], ["K", "2b", 0, 0, 0.5], ["K", "2c", 0, 0.5, 0.25], ["Pa", "2d", 0, 0.5, 0.75], ["F", "16j", 0.2081, 0.2815, 0.6491]], "relaxed_in": "r²SCAN", "starting_structure": "a calculated one from the Alexandria database"}, "values": {"refractive_index_at_long_wavelengths": 1.49, "electronic_permittivity": 2.21, "refractive_index_at_589_nm": 1.5, "birefringence_at_long_wavelengths": 0.003, "birefringence_at_589_nm": 0.003, "abbe_number": 63, "onset_of_direct_absorption_at_1_per_μm_eV": 6.71, "onset_above_band_gap_eV": 0.02, "onset_of_direct_absorption_at_10_per_μm_eV": 6.9, "direct_absorption_at_589_nm_per_μm": 0, "efficiency_of_an_ideal_solar_cell_0.5_μm_thick_by_direct_absorption_percent": 0.0}, "ground_state": {"method": "r²SCAN", "program": "dft", "energy_above_hull_meV_per_atom": 27, "magnetic_order": "none"}, "notes_on_the_results": {"notes": ["Every transition is moved up by 1.67 eV, which makes the least direct gap 6.69 eV, as in HSE06. That is also its band gap.", "The transition across r²SCAN's least direct gap, at a point near k = (0.44, 0, 0.06), is weak: its Kane energy 2|p|²/m is 0.02 eV, as a mean over polarisations (0.02 across c and 0.04 along c). That is summed over the 3 transitions within about 0.03 eV of the lowest. The first transition at that point whose mean Kane energy is 1 eV or more lies 2.12 eV higher.", "The polarisations' onsets lie close together: their spread, from where one reaches 1 per μm to where all do, is 0.03 eV.", "Up to 14 eV, the mean ε₂, smoothed by 0.1 eV, has 6 peaks, of which the lowest in energy and the most prominent are 2.0 at 7.1 eV, 2.0 at 8.8 eV, 2.1 at 10.3 eV and 1.7 at 12.4 eV.", "Spin–orbit coupling, which is left out, narrows the least direct gap by 0.22 eV, and may move the onsets by as much."]}, "run_times": {"this_property": ["HSE06 single point with band energies (12 atoms, 3×3×3 k-mesh, bands at 8 k-points): 35 s on 16 vCPUs (AMD EPYC).", "r²SCAN single point with independent-particle optics (12 atoms, 75 k-points, 105 bands, k·p interpolation between the k-points): 34 s on 4 vCPUs (Intel Xeon).", "r²SCAN single point with independent-particle optics (12 atoms, 75 k-points, 1 k-point for the optics, 39 empty bands): 16 s on 4 vCPUs (Intel Xeon).", "Together these used 13 vCPU-minutes."]}}